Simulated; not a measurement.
{"formula": "HfZrFeSi2", "space_group": "C2/m", "property": "altermagnetism and spin splitting", "method": {"name": "r²SCAN", "program": "dft", "known_error": "Its classing of a given order agreed with a second analysis for all 137 antiferromagnets in our tests, so it is as sure as the calculated order and structure."}, "notes": ["In the calculated order, spins are opposed in half of the Fe–Fe pairs at 2.99 Å and in all at 3.89 Å. The real crystal's pattern can be another.", "The values leave out spin–orbit coupling.", "The remaining notes are on the crystal's structure and ground state.", "r²SCAN puts the magnetic metals Cr, Fe and Co too low in energy beside many of their compounds, so one that has been made can seem unstable, most of all where that element is among its competing phases.", "r²SCAN can give a metal moments that are too large, or that the real one lacks, and can choose the wrong order."], "structure": {"cell": {"a": 9.844, "b": 3.893, "c": 9.495, "beta": 118.56}, "sites": [["Hf", "4i", 0.1883, 0, 0.1003], ["Zr", "4i", -0.0003, 0, 0.6758], ["Fe", "4i", 0.2804, 0, 0.6311], ["Si", "4i", 0.3544, 0, 0.4287], ["Si", "4i", 0.4852, 0, 0.1196]], "relaxed_in": "r²SCAN", "starting_structure": "a calculated one from the Open Quantum Materials Database"}, "values": {"is_altermagnet": false, "largest_spin_moment_within_a_sphere_μB": 1.76}, "ground_state": {"method": "r²SCAN", "program": "dft", "energy_above_hull_meV_per_atom": 40, "magnetic_order": "antiferromagnetic"}, "notes_on_the_results": {"notes": ["It isn't an altermagnet, since a translation takes one spin's atoms to the other's, which makes the two spins' bands the same at every k-point. None of the orders that were searched is one."]}}